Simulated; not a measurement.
{"formula": "YSc3(BO3)4", "space_group": "R32", "property": "electric field gradients and quadrupole couplings", "method": {"name": "r²SCAN", "program": "dft", "known_error": "In our tests on 74 crystals, 83 quadrupole couplings of various elements lay typically 10% from the measured ones, and within 25% four times in five, though small ones can be far off."}, "notes": ["The gradients are for atoms at rest. Vzz is the tensor's principal value of largest size. A coupling is the size of eQVzz/h, for the isotope's tabulated quadrupole moment Q (Stone, IAEA, INDC(NDS)-0833, 2021). A site's number counts its element's sites in the structure's order.", "The remaining notes are on the crystal's structure and ground state.", "The gap in r²SCAN is typically 20 to 30% too narrow, by our tests."], "caution": "Some of these results are doubtful; see the notes after them.", "values": {"sites": {"Y": {"Vzz_1e21_V_per_m2": -4.42, "asymmetry": 0.0}, "Sc": {"Vzz_1e21_V_per_m2": -2.05, "asymmetry": 0.4, "isotope": "45Sc", "quadrupole_coupling_size_MHz": 10.9, "highest_NQR_line_MHz": 2.3}, "B1": {"Vzz_1e21_V_per_m2": 2.84, "asymmetry": 0.0, "Vzz_axis": "along c", "isotope": "11B", "quadrupole_coupling_size_MHz": 2.79, "highest_NQR_line_MHz": 1.39}, "B2": {"Vzz_1e21_V_per_m2": 2.77, "asymmetry": 0.04, "Vzz_axis": "at 90° to its shortest bond (to O)", "isotope": "11B", "quadrupole_coupling_size_MHz": 2.72, "highest_NQR_line_MHz": 1.36}, "O1": {"Vzz_1e21_V_per_m2": -5.43, "asymmetry": 0.84, "isotope": "17O", "quadrupole_coupling_size_MHz": 3.36, "highest_NQR_line_MHz": 0.913}, "O2": {"Vzz_1e21_V_per_m2": -5.87, "asymmetry": 0.81, "isotope": "17O", "quadrupole_coupling_size_MHz": 3.64, "highest_NQR_line_MHz": 0.992}, "O3": {"Vzz_1e21_V_per_m2": -5.47, "asymmetry": 0.99, "isotope": "17O", "quadrupole_coupling_size_MHz": 3.38, "highest_NQR_line_MHz": 0.897}}}, "structure": {"cell": {"a": 9.745, "c": 7.873}, "sites": [["Y", "3a", 0, 0, 0], ["Sc", "9d", 0.5451, 0, 0], ["B", "3b", 0, 0, 0.5], ["B", "9e", 0.4544, 0, 0.5], ["O", "9e", 0.5948, 0, 0.5], ["O", "9e", 0.8593, 0, 0.5], ["O", "18f", 0.0166, 0.2054, 0.1755]], "relaxed_in": "r²SCAN", "starting_structure": "a calculated one from the Alexandria database"}, "ground_state": {"method": "r²SCAN", "program": "dft", "energy_above_hull_meV_per_atom": 18, "magnetic_order": "none"}, "notes_on_the_results": {"notes": ["By Löwdin's projections, B1's p orbital along the axis of Vzz holds 0.51 electrons, and the two across it 0.64 each on average; B2's p orbital along the axis of Vzz holds 0.51 electrons, and the two across it 0.64 each on average. These counts move charge from anions to cations, so they compare only between sites with like neighbours, and to about 0.03 electron. In our tests an imbalance of under 0.2 electron followed the gradient poorly.", "Where the asymmetry is near 1, Vzz's sign and axis say little."]}, "run_times": {"this_property": ["r²SCAN single point with electric field gradients (20 atoms, 176 k-points): 25 s on 4 vCPUs (AMD EPYC).", "r²SCAN single point (20 atoms, 176 k-points): 26 s on 4 vCPUs (AMD EPYC).", "Together these used 3.4 vCPU-minutes."]}}